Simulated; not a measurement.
{"formula": "Ag2MgSiSe4", "space_group": "I-42m", "property": "Raman spectrum", "method": {"name": "harmonic modes at Γ, from force constants by displacements in r²SCAN+rVV10, and Born charges and Raman tensors by perturbation theory in r²SCAN, with Placzek's formula for a powder's areas at 532 nm and 300 K, off resonance", "program": "The DFT code, with our own scripts for the modes, their symmetries and their areas", "known_error": "In our tests on 40 insulators, half of 110 measured Raman lines were met within 1.4%, and nine in ten within 7%; the line of largest area was the one that is measured strongest in 8 of 10 crystals (whose spectra we took from memory), and no efficiency was set against a measured one."}, "notes": ["Strongest means of largest area. Widths aren't calculated, and a narrow line may stand taller.", "Only a few kinds of bond are examined in naming a mode's motion, so it may also stretch others.", "Stability away from Γ wasn't calculated.", "The remaining notes are on the crystal's structure and ground state.", "r²SCAN+rVV10 puts Cu's and Ag's filled d levels too high, so such a compound's gap is typically 0.6 to 1.1 eV too narrow, and can close."], "caution": "Some of these results are doubtful; see the notes after them.", "structure": {"cell": {"a": 5.743, "c": 12.034}, "sites": [["Ag", "4d", 0, 0.5, 0.25], ["Mg", "2a", 0, 0, 0], ["Si", "2b", 0, 0, 0.5], ["Se", "8i", 0.2267, 0.2267, 0.3874]], "relaxed_in": "r²SCAN+rVV10", "starting_structure": "a calculated one, made by putting other elements into a structure from the Materials Project or the Crystallography Open Database and relaxing it with the learned potential PET-OMat"}, "values": {"lines_allowed_by_symmetry": 14, "strongest_line_cm-1": 221, "strongest_line_percent_of_area": 45, "strongest_line_efficiency_1e-9_per_cm_per_sr": 1800, "total_efficiency_1e-9_per_cm_per_sr": 3900, "lines": [{"frequency_cm-1": 35, "symmetry": "E", "area_percent_of_strongest": null, "kinetic_energy_and_motion": "Se 47%, Ag 41%"}, {"frequency_cm-1": 43, "symmetry": "B1", "area_percent_of_strongest": null, "kinetic_energy_and_motion": "Ag 76%, Se 24%"}, {"frequency_cm-1": 59, "symmetry": "E", "area_percent_of_strongest": 9, "kinetic_energy_and_motion": "Ag 76%, Se 19%"}, {"frequency_cm-1": 112, "symmetry": "B2", "area_percent_of_strongest": 2, "kinetic_energy_and_motion": "Se 60%, Mg 27%; bends SiSe₄ groups"}, {"frequency_cm-1": 135, "symmetry": "B2", "area_percent_of_strongest": 3, "kinetic_energy_and_motion": "Ag 57%, Se 37%; stretches Ag–Se"}, {"frequency_cm-1": 142, "symmetry": "E", "area_percent_of_strongest": 4, "kinetic_energy_and_motion": "Se 66%, Ag 31%; stretches Ag–Se"}, {"frequency_cm-1": 168, "symmetry": "A1", "area_percent_of_strongest": 26, "kinetic_energy_and_motion": "Se 100%; bends SiSe₄ groups"}, {"frequency_cm-1": 170, "symmetry": "E", "area_percent_of_strongest": 64, "kinetic_energy_and_motion": "Se 80%, Ag 16%; bends SiSe₄ groups"}, {"frequency_cm-1": 193, "symmetry": "B1", "area_percent_of_strongest": 10, "kinetic_energy_and_motion": "Se 76%, Ag 24%; bends SiSe₄ groups"}, {"frequency_cm-1": 221, "symmetry": "A1", "area_percent_of_strongest": 100, "kinetic_energy_and_motion": "Se 100%; stretches Si–Se symmetrically"}, {"frequency_cm-1": 261, "symmetry": "E", "area_percent_of_strongest": "<1", "kinetic_energy_and_motion": "Mg 81%, Se 19%; stretches Mg–Se"}, {"frequency_cm-1": 264, "symmetry": "B2", "area_percent_of_strongest": "<1", "kinetic_energy_and_motion": "Mg 65%, Se 34%; stretches Mg–Se"}, {"frequency_cm-1": 388, "symmetry": "E", "area_percent_of_strongest": "<1", "kinetic_energy_and_motion": "Si 83%, Se 15%; stretches Si–Se antisymmetrically"}, {"frequency_cm-1": 415, "symmetry": "B2", "area_percent_of_strongest": "<1", "kinetic_energy_and_motion": "Si 82%; stretches Si–Se antisymmetrically"}], "optical_modes_by_where_symmetry_allows_them": {"Raman": "2A1 + 2B1", "Raman and infrared": "4B2 + 6E", "neither Raman nor infrared": "A2"}, "mean_electronic_permittivity": 6.26}, "ground_state": {"method": "r²SCAN+rVV10", "program": "dft", "energy_above_hull_meV_per_atom": 55, "magnetic_order": "none"}, "notes_on_the_results": {"notes": ["Its lines under 50 cm⁻¹ aren't counted among the strongest, in the shares or in the efficiencies. They lie close to the laser's own line, and their areas go nearly as the inverse square of an unsure frequency. As calculated, and in percent of the strongest line above 50 cm⁻¹, those areas are 65 at 35 and 11 at 43 cm⁻¹.", "In the vibration at 221 cm⁻¹, with the largest move of an atom taken as 0.1 Å, the first-order changes of length include +0.10 Å for Si–Se (2.29 Å long), −0.04 Å for Mg–Se (2.60 Å long) and −0.04 Å for Ag–Se (2.63 Å long).", "With a least direct gap of only 1.27 eV in r²SCAN+rVV10, the Raman strengths are rough, and in our test a gap of 1.2 eV gave ZnO the wrong strongest line. They grow fast as a gap narrows, so any error in the gap shows in them, and a laser of 2.33 eV that is near the real gap, or above it, gives other strengths, by resonance.", "Polar modes are given at their transverse frequencies, with only the Raman area that is scattered within about 15 cm⁻¹ of those. Their longitudinal and oblique waves scatter at other frequencies, up to 437 cm⁻¹, and are left out of the lines, the total and the shares."]}, "run_times": {"this_property": ["r²SCAN+rVV10 finite-difference Γ-point phonons with their ground state (8 atoms, 147 k-points): 63 s on 16 vCPUs (AMD EPYC).", "r²SCAN DFPT permittivity and Born charges with their ground state (8 atoms, 147 k-points, further k-points of its own for the field's response): 32 s on 16 vCPUs (AMD EPYC).", "r²SCAN DFPT Raman tensors and χ⁽²⁾ with their ground state (8 atoms, 4×4×4 k-mesh, 9×9×9 k-mesh for the density and further k-points of its own for the field's response): 3.5 min on 16 vCPUs (AMD EPYC).", "Together these used 81 vCPU-minutes."]}}